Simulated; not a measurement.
{"formula": "KIn(SO4)2", "space_group": "C2/m", "property": "refractive index and optical absorption", "method": {"name": "r²SCAN by independent particles, moved to HSE06's gap, without excitons, local fields, phonons or spin–orbit coupling", "program": "dft", "known_error": "In our tests on 54 crystals with direct gaps over 1.2 eV, it missed the refractive index measured below the gap by 3% on average, while Abbe numbers were about a quarter too high, and absorption near the edge was often only half the measured."}, "notes": ["The onsets share the error of HSE06's gap. In our tests on 19 crystals other than halides to which it gave over 6 eV, HSE06 missed the measured gap, mostly an edge of absorption, by 0.65 eV on average, and was usually too narrow.", "The remaining notes are on the crystal's structure and ground state.", "The gap in r²SCAN is typically 20 to 30% too narrow, by our tests."], "values": {"refractive_index_at_long_wavelengths": 1.57, "electronic_permittivity": 2.48, "refractive_index_at_589_nm": 1.59, "refractive_index_at_589_nm_by_polarisation": {"at 20° from a": 1.57, "along b": 1.58, "at 15° from c": 1.6}, "birefringence_at_long_wavelengths": 0.027, "birefringence_at_589_nm": 0.029, "abbe_number": 72, "onset_of_direct_absorption_at_1_per_μm_eV": 6.77, "onset_above_band_gap_eV": 0.75, "onset_of_direct_absorption_at_10_per_μm_eV": 7.01, "direct_absorption_at_589_nm_per_μm": 0, "efficiency_of_an_ideal_solar_cell_0.5_μm_thick_by_direct_absorption_percent": 0.0}, "structure": {"cell": {"a": 8.274, "b": 5.314, "c": 8.018, "beta": 95.08}, "sites": [["K", "2a", 0, 0, 0], ["In", "2c", 0, 0, 0.5], ["S", "4i", 0.3755, 0, 0.7079], ["O", "4i", 0.255, 0, 0.5597], ["O", "4i", 0.3063, 0, 0.8671], ["O", "8j", 0.0193, 0.2726, 0.3045]], "relaxed_in": "r²SCAN", "starting_structure": "a calculated one from the Open Quantum Materials Database"}, "ground_state": {"method": "r²SCAN", "program": "dft", "energy_above_hull_meV_per_atom": 0, "magnetic_order": "none"}, "notes_on_the_results": {"notes": ["Every transition is moved up by 1.22 eV, which makes the least direct gap 6.16 eV, as in HSE06. The band gap in HSE06 is 6.01 eV, and without phonons nothing is absorbed between the two.", "The transition across r²SCAN's least direct gap, at Γ, is forbidden or nearly so: its Kane energy 2|p|²/m is under 0.01 eV. The first transition at that point whose mean Kane energy is 1 eV or more lies 1.89 eV higher.", "Direct absorption that is under 1 per μm, but can still matter in a thick piece, begins at the least direct gap of 6.16 eV.", "Some polarisation reaches 1 per μm at 6.71 eV, and at 6.86 eV all of them do, a spread of 0.15 eV. The first polarisation lies along b and the last at 29° from a, 90° apart.", "Up to 13 eV, the mean ε₂, smoothed by 0.1 eV, has peaks of 0.78 at 7.3 eV, 0.99 at 8.5 eV and 3.9 at 11.5 eV."]}, "run_times": {"this_property": ["HSE06 single point with band energies (12 atoms, 30 k-points, bands at 5 k-points): 16 s on 16 vCPUs (Intel Xeon).", "r²SCAN single point with independent-particle optics (12 atoms, 96 k-points, 24-point k-mesh for the optics, 79 bands, k·p interpolation between the k-points): 42 s on 4 vCPUs (Intel Xeon).", "r²SCAN single point with independent-particle optics (12 atoms, 96 k-points, 1 k-point for the optics, 24 empty bands): 20 s on 4 vCPUs (Intel Xeon).", "Together these used 8.4 vCPU-minutes."]}}